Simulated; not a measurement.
{"formula": "SiC", "space_group": "R3m", "property": "surface energy and band edges", "of": {"face": "(1 0 -1 4)", "terminations": ["C (out of SiC2), with half a plane of Si at 0.14 Å, C (out of Si2C) at 0.70 Å, Si at 0.84 Å, Si3C3 (out of Si4C4) at 1.14 Å, C at 1.40 Å, SiC at 1.54 Å, Si (out of SiC) at 1.68 Å, C (out of SiC) at 1.82 Å and Si at 1.96 Å beneath it as cut", "Si (out of SiC), with C (out of SiC) at 0.14 Å, SiC (out of Si4C4) at 0.77 Å, 2 Si (out of Si2C) at 1.10 Å, 2 C at 1.24 Å, Si at 1.40 Å, C at 1.54 Å, half a plane of Si at 1.73 Å, SiC (out of SiC2) at 1.84 Å and C at 1.96 Å beneath it as cut"]}, "method": {"name": "r²SCAN on a slab, with HSE06 for the band edges that are marked so", "program": "dft", "known_error": "We haven't tested such a face's values against measurement."}, "notes": ["The surface stress is rough: in our test on one face of a metal, it went from 0.8 to 1.9 N/m with the mesh and the thickness.", "The cut isn't flat, but goes round some atoms.", "The cut breaks 13.5 Si–C (1.88 to 1.89 Å) bonds per nm², for the two new faces together.", "The slab's two sides differ, so its energy and stress are their means, and any pair of numbers is in the order of the terminations.", "The slab is bare and stoichiometric. A learned potential (PET-OMat) chose its cut and starting positions, from which r²SCAN relaxed it, with its middle held. A reconstruction may have been missed.", "The remaining notes are on the crystal's structure and ground state.", "The gap in r²SCAN is typically 20 to 30% too narrow, by our tests."], "caution": "Some of these results are doubtful; see the notes after them.", "structure": {"cell": {"a": 3.079, "c": 143.503}, "sites": [["Si", "3a", 0, 0, 0], ["Si", "3a", 0, 0, 0.0351], ["Si", "3a", 0, 0, 0.0877], ["Si", "3a", 0, 0, 0.1404], ["Si", "3a", 0, 0, 0.193], ["Si", "3a", 0, 0, 0.2456], ["Si", "3a", 0, 0, 0.2983], ["Si", "3a", 0, 0, 0.3509], ["Si", "3a", 0, 0, 0.4035], ["Si", "3a", 0, 0, 0.4386], ["Si", "3a", 0, 0, 0.5088], ["Si", "3a", 0, 0, 0.5439], ["Si", "3a", 0, 0, 0.614], ["Si", "3a", 0, 0, 0.6491], ["Si", "3a", 0, 0, 0.7193], ["Si", "3a", 0, 0, 0.7895], ["Si", "3a", 0, 0, 0.8246], ["Si", "3a", 0, 0, 0.8947], ["Si", "3a", 0, 0, 0.9298], ["C", "3a", 0, 0, 0.0132], ["C", "3a", 0, 0, 0.0483], ["C", "3a", 0, 0, 0.1009], ["C", "3a", 0, 0, 0.1535], ["C", "3a", 0, 0, 0.2062], ["C", "3a", 0, 0, 0.2588], ["C", "3a", 0, 0, 0.3115], ["C", "3a", 0, 0, 0.3641], ["C", "3a", 0, 0, 0.4167], ["C", "3a", 0, 0, 0.4518], ["C", "3a", 0, 0, 0.5219], ["C", "3a", 0, 0, 0.557], ["C", "3a", 0, 0, 0.6272], ["C", "3a", 0, 0, 0.6623], ["C", "3a", 0, 0, 0.7325], ["C", "3a", 0, 0, 0.8026], ["C", "3a", 0, 0, 0.8377], ["C", "3a", 0, 0, 0.9079], ["C", "3a", 0, 0, 0.943]], "relaxed_in": "r²SCAN", "starting_structure": "a calculated one from the Materials Project", "slab": {"atoms": 228, "thickness_A": 16.0, "surface_cell": {"a": 3.08, "b": 47.97, "gamma": 90.0}}}, "values": {"mean_surface_energy_J_per_m2": 3.73, "ionisation_energy_eV": null, "electron_affinity_eV": null, "mean_tensile_surface_stress_averaged_over_directions_N_per_m": -0.8, "outer_atoms_move_out_from_slab_middle_A": [{"C": -0.16}, {"Si": -0.2}]}, "measured": ["Measured on SiC (hexagonal, P63mc): mean surface energy 3 J/m².", "Measured on SiC (phase not stated): mean surface energy 2.8 J/m² (ceramic)."], "ground_state": {"method": "r²SCAN", "program": "dft", "energy_above_hull_meV_per_atom": 0, "magnetic_order": "none"}, "notes_on_the_results": {"notes": ["Once relaxed, the slab seems to have an electric field inside, which tilts its levels from one face to the other. So its levels are unreliable, and aren't given as values.", "The slab has no gap, because its faces have states of their own or charge passes between them. Moments or a larger reconstruction could open a gap and lower the energy.", "Another cut of this face gives 3.84 J/m², as the mean of its two sides."]}, "run_times": {"this_property": ["The learned potential PET-OMat, first guess at the structure, which DFT may not use (38 atoms): 11 s on 4 vCPUs (Intel Xeon).", "The learned potential PET-OMat, screening and relaxations of candidate slabs, 7 runs: from 7 s (at most 128 atoms) to 4.9 min (at most 200 atoms, 9 faces) on 16 vCPUs, summing to 12 min.", "r²SCAN single point, 31 runs: from 23 s (76 atoms, 49 k-points, cell with vacuum) to 21 min (228 atoms, 36 k-points, cell with vacuum) on 16 vCPUs, summing to 3.5 h.", "r²SCAN single point, 4 runs (38 atoms): from 32 s (49 k-points) to 1.7 min (70 k-points) on 4 vCPUs (Intel Xeon), summing to 4.3 min.", "r²SCAN relaxation in a fixed cell, 15 runs (cell with vacuum): from 2.0 min (152 atoms, 6 k-points, 9 steps) to 12 min (228 atoms, 12 k-points, 7 steps) on 16 vCPUs, summing to 99 min.", "HSE06 single point with band energies (38 atoms, 64 k-points, bands at 1 k-point): 45 s on 16 vCPUs (Intel Xeon).", "r²SCAN single point with band energies, 2 runs (38 atoms, bands at 1 k-point): 20 s (49 k-points) and 23 s (64 k-points) on 4 vCPUs (Intel Xeon).", "HSE06 single point, 4 runs (152 atoms, 7 k-points, cell with vacuum): 11 to 25 min each on 16 vCPUs, summing to 79 min.", "HSE06 single point (152 atoms, 7 k-points, cell with vacuum): 7.4 min on 32 vCPUs (AMD EPYC).", "Together these used 112 vCPU-hours.", "These runs were for 6 cuts of its faces together."]}}